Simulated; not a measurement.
{"formula": "La4N2TeSe2", "space_group": "C2/m", "property": "large polarons", "method": {"name": "r²SCAN+rVV10, by Fröhlich's model and Feynman's solution of it, from the band masses, the Born charges and the vibrations at Γ, with the response to a field in r²SCAN", "program": "dft", "known_error": "In our tests on six simple semiconductors and halides, the electrons' coupling lay within 20% of the value that follows from measurements in five (listed by Devreese, arXiv:cond-mat/0004497) and was half of it in CuCl (whose measured phonon we took from memory), and holes, edges of d or f bands and compounds of Pb, Bi or Po weren't tested."}, "notes": ["Spin–orbit coupling is left out. Where an edge is made of the levels of Te or Se, other than s levels, it can change that carrier's mass severalfold, and the other values change with the mass.", "Masses are in electron masses, at the polar phonons' energy from each band edge, and α is the Fröhlich coupling. The model leaves out short-range forces, which can trap a carrier whatever its α.", "Here k is in the reciprocal vectors of the cell that is given.", "The remaining notes are on the crystal's structure and ground state.", "The gap in r²SCAN+rVV10 is typically 20 to 30% too narrow, by our tests."], "caution": "Some of these results are doubtful; see the notes after them.", "values": {"electron_frohlich_coupling": 1.82, "electron_polaron_binding_meV": 65, "electron_polaron_mass_m_e": 1.1, "hole_frohlich_coupling": null, "hole_polaron_binding_meV": null, "hole_polaron_mass_m_e": null, "mean_longitudinal_polar_phonon_meV": 34}, "structure": {"cell": {"a": 16.632, "b": 4.073, "c": 8.637, "beta": 119.39}, "sites": [["La", "4i", 0.2297, 0, 0.3081], ["La", "4i", 0.474, 0, 0.6875], ["N", "4i", 0.3267, 0, 0.6183], ["Te", "2a", 0, 0, 0], ["Se", "4i", 0.117, 0, 0.6704]], "relaxed_in": "r²SCAN+rVV10", "starting_structure": "a calculated one from the Alexandria database"}, "ground_state": {"method": "r²SCAN+rVV10", "program": "dft", "energy_above_hull_meV_per_atom": 102, "magnetic_order": "none"}, "notes_on_the_results": {"notes": ["ε∞ is 6.69 and ε₀ is 17.5, and 1/ε∞ − 1/ε₀, as a mean over directions, is 0.0922. The longitudinal polar modes that screen most lie between 17 and 68 meV. One mean stands for them only roughly.", "Electrons, at the zone-boundary point k = (1, 0, 0): the conductivity mass is 0.70, and α uses ⟨√m⟩² = 0.91. Summed over the polar modes, α is 1.82, and with a mean phonon of 35 meV the length √(ħ/2mω) is 11.0 Å. The polaron is bound by 64.9 meV, and its mass is 1.1. With the band's anisotropy, the coupling is taken to add to the polaron's mass as α = 2.44 would in a round band. By direction and band, the masses run from about 0.32 to 4.3 or more, so one mass stands for them only roughly. At 0.43 Å⁻¹ from this edge the band is still within 0.05 eV of it, where even the heaviest fitted mass would put it 0.17 eV away. So the band is flatter along that way than the model takes it to be, or has another valley there, and these carriers' values are rough.", "Holes, at the zone-boundary point k = (1, 0, −0.5): the conductivity mass is 0.86, and α uses ⟨√m⟩² = 1.1. Summed over the polar modes, α is 2.05, and with a mean phonon of 34 meV the length √(ħ/2mω) is 9.9 Å. The polaron is bound by 72.3 meV, and its mass is 1.5. With the band's anisotropy, the coupling is taken to add to the polaron's mass as α = 2.67 would in a round band. By direction and band, the masses run from about 0.40 to 3.4 or more, so one mass stands for them only roughly. None of these numbers for the holes counts as a value, since in r²SCAN+rVV10 another valley at Γ, or a flat stretch of the band, lies within 0.05 eV of their edge, and the model leaves that out.", "With so narrow a calculated gap, ε∞ and a light band's mass can be far off, and the polarons' values with them."]}, "run_times": {"this_property": ["r²SCAN+rVV10 finite-difference Γ-point phonons with their ground state (9 atoms, 108 k-points): 3.7 min on 16 vCPUs (Intel Xeon).", "r²SCAN DFPT permittivity and Born charges with their ground state (9 atoms, 108 k-points, further k-points of its own for the field's response): 81 s on 16 vCPUs (Intel Xeon).", "r²SCAN+rVV10 single point with band energies, 2 runs (9 atoms, 40 k-points, bands at 105 k-points): 13 to 24 s each on 16 vCPUs (Intel Xeon).", "r²SCAN+rVV10 single point with band energies, 5 runs (9 atoms, 40 k-points): from 19 s (bands at 10 k-points) to 30 s (bands at 5 k-points) on 4 vCPUs (Intel Xeon), summing to 1.9 min.", "Together these used 98 vCPU-minutes."]}}